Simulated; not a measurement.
{"formula": "BaCu2Te2", "space_group": "Pnma", "property": "band gap", "method": {"name": "HSE06, without phonons or spin–orbit coupling, but for the values that name the coupling", "program": "dft", "known_error": "In our tests on 80 compounds of Cu or Ag, HSE06 missed the measured gap by 0.35 eV on average, and was usually too narrow."}, "notes": ["The change that spin–orbit coupling makes to the gap is from HSE06 made self-consistent with it.", "HSE06's band edges weren't searched for again with the coupling, so its gap with that may really be narrower."], "caution": "The crystal's structure or ground state is in some doubt; see the notes after the results.", "values": {"band_gap_eV": 1.23, "gap_type": "direct", "valence_top_at": "Γ", "conduction_bottom_at": "Γ", "least_direct_gap_eV": 1.23, "band_gap_with_spin_orbit_eV": 1.05, "least_direct_gap_with_spin_orbit_eV": 1.05}, "structure": {"cell": {"a": 10.025, "b": 4.42, "c": 11.434}, "sites": [["Ba", "4c", 0.242, 0.25, 0.1772], ["Cu", "4c", 0.0542, 0.25, 0.887], ["Cu", "4c", 0.0749, 0.25, 0.4558], ["Te", "4c", 0.3401, 0.25, 0.4613], ["Te", "4c", 0.4765, 0.25, 0.8307]], "relaxed_in": "r²SCAN+rVV10", "starting_structure": "a calculated one from the Materials Project"}, "ground_state": {"method": "r²SCAN+rVV10", "program": "dft", "energy_above_hull_meV_per_atom": 16, "band_gap_eV": 0.74, "band_gap_with_spin_orbit_eV": 0.63, "magnetic_order": "none"}, "notes_on_the_results": {"notes": ["The remaining notes are on the crystal's structure and ground state.", "Learned potentials relaxed some other structures of this formula and put them higher, and DFT didn't calculate them, so one may still be lower.", "The ground state's band edges weren't searched for again with spin–orbit coupling, so its gap with that may be too wide."]}, "run_times": {"this_property": ["HSE06 single point with band energies (20 atoms, 32 k-points, bands at 1 k-point): 32 s on 32 vCPUs (AMD EPYC).", "HSE06 single point with band energies (20 atoms, 8 k-points, bands at 1 k-point): 23 s on 16 vCPUs (AMD EPYC).", "HSE06 single point (20 atoms, 32 k-points): 93 s on 32 vCPUs (AMD EPYC).", "HSE06+SOC single point with band energies (20 atoms, 8 k-points, bands at 1 k-point): 5.1 min on 8 vCPUs (AMD EPYC).", "Together these used 1.9 vCPU-hours."]}}